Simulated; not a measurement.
{"material": "Al₃Sc(111) on Al-ended V₂AlC(0001) (211 MAX structure)", "family": "metal films on conducting carbides and nitrides", "design": {"metal": "Al3Sc(111)", "substrate": "V2AlC(0001):Al"}, "interface": "Al₃Sc(111) on Al-ended V₂AlC(0001) (211 MAX structure)", "metal_structure": "L1₂", "model": "A clean film on a clean face, at 0 K. It is strained to a common cell with at least six of its atoms to a layer, and never to a smaller one or a multiple of that, even where the two lattices match, so it usually meets the face at many different sites. The work of adhesion is the work to part them, or twice the metal's surface energy if that is less. The contact angle follows from it by the Young–Dupré equation.", "method": "r²SCAN+rVV10 with PAW at 450 eV, in the DFT code. The learned potential PET-MAD searched for the face's reconstruction and the film's placing, and DFT relaxed the lowest that it found, with the ceramic's lower half held and the film's outer layers rigid. There is no dipole correction. Each material's crystal and surface energy, and an insulator's band edges, were calculated once beforehand, and aren't among this design's timed runs.", "check_against_measurements": {"summary": "The work of adhesion was compared with published wetting, mostly read at second hand (Samsonov 1980, Xiao 1996, Nicholas 1998, Frage 2002, and others). Nearly all is of liquid drops, whose works were divided by 0.78, the median ratio of the liquids' measured tensions to the calculated surface energies. Only six pairs on these crystals were scored, too few for a verdict. Changes between Ag, Cu, Co and Ni on TiN were 0.89 J/m² off, against 1.68 for predicting none. The one change of substrate was 2.7 J/m² off, against a single doubtful angle for Co on ZrN, so the least change is supported only for a change of metal. On TiN and TiC, Ag, Cu, Co and Sn came out 0.5 to 1.2 J/m² too high. Pairs that reacted in the laboratory or were disputed were left out, though some are allowed here, such as Co on TiC. The angle was not scored, and the height is unchecked. Those six are all on the rock salt structure. Two that were found later, Cu on Mo₂C and Ag on Ti₂SnC, were missed by 0.1 and 0.2 J/m². The second was calculated to wet fully, so its value is just twice silver's surface energy. The other structures are unchecked, as are films of Sb, Bi and compounds.", "properties": {"work of adhesion": {"bar": "missed, with an error in a change of 1.30 J/m² where at most 0.45 was allowed, on 4 independent changes where 8 were needed", "least_change_taken_as_resolved": "1.5 J/m²"}}}, "known_limit": "The work to part is the strained film's, while the metal's surface energy is the unstrained one. The contact angle, the cap on the work of adhesion and any interface energy therefore mix the two, and may be biased where the strain changes the film's area by over 5%, as it does in this cell. The size of that bias wasn't calculated.", "warnings": ["This face's ending names its highest atoms, or an ionic crystal's highest cation, which needn't make up its whole outer plane.", "The film is perfectly ordered, and none of its elements is let gather at a face. Its contact angle is only formal."], "work_of_adhesion_J_per_m2": 2.47, "work_to_part_J_per_m2": 2.47, "work_to_part_before_sides_relax_J_per_m2": 2.59, "work_to_part_by_PET_MAD_J_per_m2": 2.12, "contact_angle_degrees": 50, "metal_surface_energy_J_per_m2": 1.5, "ceramic_surface_energy_mean_of_both_faces_J_per_m2": 2.72, "first_layer_above_highest_ceramic_atom_angstrom": 2.41, "first_layer_to_nearest_ceramic_atom": {"Al–Al": {"least_angstrom": 2.62, "mean_angstrom": 2.69}, "Al–V": {"least_angstrom": 4.5, "mean_angstrom": 4.67}, "Al–C": {"least_angstrom": 5.69, "mean_angstrom": 5.79}, "Sc–Al": {"least_angstrom": 2.81, "mean_angstrom": 2.81}, "Sc–V": {"least_angstrom": 4.68, "mean_angstrom": 4.69}, "Sc–C": {"least_angstrom": 5.8, "mean_angstrom": 5.8}}, "in_the_top_angstrom_of_a_cell_of_the_bare_face": "1 Al", "area_angstrom2": 93.4, "film_principal_strains": [0.0392, 0.0392], "angle_as_laid_between_film_shortest_in_plane_bond_and_face_shortest_repeat_degrees": 16.1, "k_mesh": [3, 3, 1], "crystals": ["V₂AlC is indexed in P63/mmc, with a = 2.880 Å, c = 13.098 Å, as DFT relaxed it. It started from the Materials Project's entry mp-1025497, which PET-MAD relaxed first.", "Al₃Sc is indexed in Pm-3m, with a = 4.079 Å, as DFT relaxed it. It started from the Materials Project's entry mp-2121, which PET-MAD relaxed first."], "structure_relaxed_by_PET_MAD": {"cell_angstrom": [[-10.08, 2.494, 0.0], [-7.2, -7.482, 0.0], [0.0, 0.0, 31.375]], "elements": ["Al", "Al", "Al", "Al", "Al", "Al", "Al", "Al", "Al", "Al", "Al", "Al", "Al", "V", "V", "V", "V", "V", "V", "V", "V", "V", "V", "V", "V", "V", "C", "C", "C", "C", "C", "C", "C", "C", "C", "C", "C", "C", "C", "V", "V", "V", "V", "V", "V", "V", "V", "V", "V", "V", "V", "V", "Al", "Al", "Al", "Al", "Al", "Al", "Al", "Al", "Al", "Al", "Al", "Al", "Al", "V", "V", "V", "V", "V", "V", "V", "V", "V", "V", "V", "V", "V", "C", "C", "C", "C", "C", "C", "C", "C", "C", "C", "C", "C", "C", "V", "V", "V", "V", "V", "V", "V", "V", "V", "V", "V", "V", "V", "Al", "Al", "Al", "Al", "Al", "Al", "Al", "Al", "Al", "Sc", "Sc", "Sc", "Al", "Al", "Al", "Al", "Al", "Al", "Al", "Al", "Al", "Sc", "Sc", "Sc", "Al", "Al", "Al", "Al", "Al", "Al", "Al", "Al", "Al", "Sc", "Sc", "Sc", "Al", "Al", "Al", "Al", "Al", "Al", "Al", "Al", "Al", "Sc", "Sc", "Sc"], "positions_angstrom": [[-7.229, 0.839, 16.45], [-13.118, -4.196, 16.405], [-11.412, -1.778, 16.406], [-4.34, 0.71, 16.45], [-10.217, -4.273, 16.403], [-8.642, -1.682, 16.449], [-8.645, -6.649, 16.46], [-7.307, -4.082, 16.448], [-5.748, -1.649, 16.45], [-15.877, -3.968, 16.405], [-4.277, -4.005, 16.405], [-2.716, -1.722, 16.406], [-9.974, 0.889, 16.451], [-12.958, -5.832, 14.304], [-11.539, -3.344, 14.279], [-10.074, -0.819, 14.303], [-10.083, -5.843, 14.294], [-8.667, -3.334, 14.287], [-7.203, -0.83, 14.328], [-7.224, -5.806, 14.294], [-5.776, -3.323, 14.304], [-4.303, -0.848, 14.287], [-14.41, -3.301, 14.279], [-12.937, -0.835, 14.28], [-1.422, -0.819, 14.295], [-8.638, 1.689, 14.287], [-14.398, -4.982, 13.158], [-12.963, -2.493, 13.143], [-11.513, 0.007, 13.152], [-11.524, -5.001, 13.153], [-10.092, -2.491, 13.157], [-8.638, 0.008, 13.171], [-8.656, -4.989, 13.144], [-7.213, -2.492, 13.172], [-5.76, -0.009, 13.172], [-5.775, -4.981, 13.153], [-4.322, -2.502, 13.158], [-2.877, -0.009, 13.145], [0.001, 0.011, 13.145], [-7.199, 0.825, 12.038], [-12.965, -4.165, 12.025], [-11.517, -1.662, 12.025], [-4.326, 0.822, 12.028], [-10.088, -4.16, 12.024], [-8.641, -1.658, 12.038], [-8.643, -6.653, 12.02], [-7.209, -4.151, 12.028], [-5.769, -1.666, 12.039], [-15.842, -4.153, 12.025], [-4.328, -4.154, 12.025], [-2.879, -1.668, 12.025], [-10.074, 0.832, 12.028], [-12.96, -5.82, 9.853], [-11.52, -3.325, 9.853], [-10.08, -0.831, 9.853], [-10.08, -5.82, 9.853], [-8.64, -3.325, 9.853], [-7.2, -0.831, 9.853], [-7.2, -5.82, 9.853], [-5.76, -3.325, 9.853], [-4.32, -0.831, 9.853], [-14.4, -3.325, 9.853], [-12.96, -0.831, 9.853], [-1.44, -0.831, 9.853], [-8.64, 1.663, 9.853], [-7.202, 0.833, 7.694], [-12.962, -4.155, 7.694], [-11.522, -1.661, 7.694], [-4.322, 0.833, 7.694], [-10.082, -4.155, 7.694], [-8.642, -1.661, 7.694], [-8.642, -6.65, 7.694], [-7.202, -4.155, 7.694], [-5.762, -1.661, 7.694], [-15.842, -4.155, 7.694], [-4.322, -4.155, 7.694], [-2.882, -1.661, 7.694], [-10.082, 0.833, 7.694], [-14.402, -4.986, 6.545], [-12.962, -2.492, 6.545], [-11.522, 0.002, 6.545], [-11.522, -4.986, 6.545], [-10.082, -2.492, 6.545], [-8.642, 0.002, 6.545], [-8.642, -4.986, 6.545], [-7.202, -2.492, 6.545], [-5.762, 0.002, 6.545], [-5.762, -4.986, 6.545], [-4.322, -2.492, 6.545], [-2.882, 0.002, 6.545], [-7.202, -7.48, 6.545], [-12.962, -5.817, 5.5], [-11.522, -3.323, 5.5], [-10.082, -0.829, 5.5], [-10.082, -5.817, 5.5], [-8.642, -3.323, 5.5], [-7.202, -0.829, 5.5], [-7.202, -5.817, 5.5], [-5.762, -3.323, 5.5], [-4.322, -0.829, 5.5], [-14.402, -3.323, 5.5], [-12.962, -0.829, 5.5], [-1.442, -0.829, 5.5], [-8.642, 1.665, 5.5], [-21.828, -9.648, 18.912], [-20.329, -3.629, 18.763], [-16.084, -7.886, 18.809], [-19.087, -8.694, 18.907], [-24.701, -10.505, 18.766], [-13.216, -7.066, 18.814], [-19.635, -11.544, 18.917], [-18.383, -5.775, 18.764], [-24.029, -7.457, 18.814], [-21.267, -6.606, 18.886], [-16.733, -10.697, 18.888], [-15.337, -5.108, 18.886], [-22.848, -6.214, 21.19], [-18.508, -10.358, 21.184], [-17.072, -4.566, 21.162], [-19.941, -5.377, 21.165], [-15.605, -9.53, 21.194], [-21.364, -11.217, 21.185], [-20.674, -8.308, 21.187], [-26.406, -9.966, 21.167], [-14.891, -6.659, 21.194], [-12.002, -5.82, 21.172], [-17.775, -7.447, 21.168], [-23.562, -9.137, 21.171], [-19.463, -7.052, 23.52], [-25.223, -8.715, 23.52], [-13.703, -5.389, 23.52], [-22.343, -7.883, 23.52], [-18.023, -12.04, 23.52], [-16.583, -6.22, 23.52], [-21.623, -4.973, 23.52], [-17.303, -9.13, 23.52], [-23.063, -10.793, 23.52], [-20.183, -9.962, 23.52], [-18.743, -4.142, 23.52], [-14.423, -8.299, 23.52], [-21.863, -9.546, 25.875], [-20.423, -3.726, 25.875], [-16.103, -7.883, 25.875], [-18.983, -8.715, 25.875], [-24.743, -10.377, 25.875], [-13.223, -7.052, 25.875], [-19.703, -11.624, 25.875], [-18.263, -5.805, 25.875], [-24.023, -7.468, 25.875], [-21.143, -6.636, 25.875], [-16.823, -10.793, 25.875], [-15.383, -4.974, 25.875]]}, "structure_relaxed_by_DFT": {"cell_angstrom": [[-10.08, 2.494, 0.0], [-7.2, -7.482, 0.0], [0.0, 0.0, 31.375]], "elements": ["Al", "Al", "Al", "Al", "Al", "Al", "Al", "Al", "Al", "Al", "Al", "Al", "Al", "V", "V", "V", "V", "V", "V", "V", "V", "V", "V", "V", "V", "V", "C", "C", "C", "C", "C", "C", "C", "C", "C", "C", "C", "C", "C", "V", "V", "V", "V", "V", "V", "V", "V", "V", "V", "V", "V", "V", "Al", "Al", "Al", "Al", "Al", "Al", "Al", "Al", "Al", "Al", "Al", "Al", "Al", "V", "V", "V", "V", "V", "V", "V", "V", "V", "V", "V", "V", "V", "C", "C", "C", "C", "C", "C", "C", "C", "C", "C", "C", "C", "C", "V", "V", "V", "V", "V", "V", "V", "V", "V", "V", "V", "V", "V", "Al", "Al", "Al", "Al", "Al", "Al", "Al", "Al", "Al", "Sc", "Sc", "Sc", "Al", "Al", "Al", "Al", "Al", "Al", "Al", "Al", "Al", "Sc", "Sc", "Sc", "Al", "Al", "Al", "Al", "Al", "Al", "Al", "Al", "Al", "Sc", "Sc", "Sc", "Al", "Al", "Al", "Al", "Al", "Al", "Al", "Al", "Al", "Sc", "Sc", "Sc"], "positions_angstrom": [[-7.208, 0.832, 16.408], [-13.111, -4.191, 16.36], [-11.415, -1.778, 16.363], [-4.328, 0.696, 16.401], [-10.247, -4.299, 16.359], [-8.639, -1.662, 16.409], [-8.641, -6.649, 16.388], [-7.318, -4.081, 16.399], [-5.764, -1.658, 16.409], [-15.882, -3.934, 16.358], [-4.276, -4.01, 16.362], [-2.675, -1.738, 16.363], [-9.963, 0.9, 16.402], [-12.945, -5.832, 14.263], [-11.535, -3.336, 14.237], [-10.078, -0.81, 14.263], [-10.088, -5.838, 14.246], [-8.671, -3.326, 14.245], [-7.202, -0.831, 14.288], [-7.215, -5.805, 14.244], [-5.782, -3.334, 14.262], [-4.305, -0.856, 14.248], [-14.405, -3.308, 14.237], [-12.944, -0.838, 14.239], [-1.423, -0.827, 14.246], [-8.63, 1.69, 14.246], [-14.389, -4.982, 13.13], [-12.961, -2.494, 13.111], [-11.513, 0.006, 13.122], [-11.521, -4.998, 13.121], [-10.092, -2.485, 13.129], [-8.633, 0.012, 13.144], [-8.656, -4.985, 13.122], [-7.215, -2.492, 13.144], [-5.756, -0.013, 13.145], [-5.77, -4.983, 13.12], [-4.323, -2.508, 13.131], [-2.877, -0.013, 13.123], [0.007, 0.011, 13.122], [-7.192, 0.828, 12.009], [-12.959, -4.163, 11.996], [-11.517, -1.657, 11.996], [-4.322, 0.819, 12.0], [-10.088, -4.155, 11.994], [-8.643, -1.652, 12.009], [-8.642, -6.651, 11.997], [-7.212, -4.15, 11.999], [-5.768, -1.668, 12.01], [-15.837, -4.152, 11.994], [-4.328, -4.154, 11.996], [-2.88, -1.669, 11.995], [-10.071, 0.838, 11.999], [-12.96, -5.82, 9.853], [-11.52, -3.325, 9.853], [-10.08, -0.831, 9.853], [-10.08, -5.82, 9.853], [-8.64, -3.325, 9.853], [-7.2, -0.831, 9.853], [-7.2, -5.82, 9.853], [-5.76, -3.325, 9.853], [-4.32, -0.831, 9.853], [-14.4, -3.325, 9.853], [-12.96, -0.831, 9.853], [-1.44, -0.831, 9.853], [-8.64, 1.663, 9.853], [-7.202, 0.833, 7.694], [-12.962, -4.155, 7.694], [-11.522, -1.661, 7.694], [-4.322, 0.833, 7.694], [-10.082, -4.155, 7.694], [-8.642, -1.661, 7.694], [-8.642, -6.65, 7.694], [-7.202, -4.155, 7.694], [-5.762, -1.661, 7.694], [-15.842, -4.155, 7.694], [-4.322, -4.155, 7.694], [-2.882, -1.661, 7.694], [-10.082, 0.833, 7.694], [-14.402, -4.986, 6.545], [-12.962, -2.492, 6.545], [-11.522, 0.002, 6.545], [-11.522, -4.986, 6.545], [-10.082, -2.492, 6.545], [-8.642, 0.002, 6.545], [-8.642, -4.986, 6.545], [-7.202, -2.492, 6.545], [-5.762, 0.002, 6.545], [-5.762, -4.986, 6.545], [-4.322, -2.492, 6.545], [-2.882, 0.002, 6.545], [-7.202, -7.48, 6.545], [-12.962, -5.817, 5.5], [-11.522, -3.323, 5.5], [-10.082, -0.829, 5.5], [-10.082, -5.817, 5.5], [-8.642, -3.323, 5.5], [-7.202, -0.829, 5.5], [-7.202, -5.817, 5.5], [-5.762, -3.323, 5.5], [-4.322, -0.829, 5.5], [-14.402, -3.323, 5.5], [-12.962, -0.829, 5.5], [-1.442, -0.829, 5.5], [-8.642, 1.665, 5.5], [-21.836, -9.617, 18.888], [-20.361, -3.631, 18.735], [-16.094, -7.888, 18.815], [-19.056, -8.703, 18.884], [-24.683, -10.473, 18.736], [-13.216, -7.054, 18.817], [-19.655, -11.567, 18.891], [-18.364, -5.806, 18.734], [-24.018, -7.467, 18.814], [-21.256, -6.599, 18.855], [-16.732, -10.706, 18.855], [-15.347, -5.101, 18.855], [-22.838, -6.209, 21.176], [-18.496, -10.369, 21.171], [-17.063, -4.572, 21.146], [-19.947, -5.379, 21.147], [-15.6, -9.537, 21.177], [-21.374, -11.218, 21.17], [-20.67, -8.3, 21.17], [-26.406, -9.961, 21.146], [-14.901, -6.661, 21.176], [-12.005, -5.811, 21.144], [-17.782, -7.454, 21.14], [-23.552, -9.14, 21.143], [-19.46, -7.053, 23.5], [-25.22, -8.715, 23.5], [-13.7, -5.39, 23.5], [-22.34, -7.884, 23.5], [-18.02, -12.041, 23.5], [-16.58, -6.221, 23.5], [-21.62, -4.974, 23.5], [-17.3, -9.131, 23.5], [-23.06, -10.794, 23.5], [-20.18, -9.962, 23.5], [-18.74, -4.143, 23.5], [-14.42, -8.3, 23.5], [-21.86, -9.547, 25.855], [-20.42, -3.727, 25.855], [-16.1, -7.884, 25.855], [-18.98, -8.715, 25.855], [-24.74, -10.378, 25.855], [-13.22, -7.053, 25.855], [-19.7, -11.625, 25.855], [-18.26, -5.806, 25.855], [-24.02, -7.468, 25.855], [-21.14, -6.637, 25.855], [-16.82, -10.794, 25.855], [-15.38, -4.974, 25.855]]}, "run_times": ["search of a film's placings with PET-MAD (152 atoms): 44 s on 16 vCPUs (Intel Xeon).", "r²SCAN+rVV10 relaxation of a slab, 5 runs (48 to 152 atoms): 34 to 182 s each on 16 vCPUs (AMD EPYC, Intel Xeon)."]}